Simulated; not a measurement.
{"step": "Al(CH3)2Cl* → Al(CH3)Cl* + CH3*", "covered_by": "Cu*, 32 in the cell, or 21.9 a nm²", "face": "θ-CuAl₂(001)", "about": "Part of a network of reactions for the thermal atomic layer deposition of CuAl2 on itself. The slab was cut from the crystal at rev-vdW-DF2's lattice (a = 6.044, c = 4.870 Å), and is 7.1 Å thick, with its lowest 55% of atoms held and Al outermost. In rev-vdW-DF2 it had the lowest surface energy of 29 endings of 9 low-index faces that aren't polar, each in its smallest cell, at chemical potentials midway between those of the film's equilibria with its two neighbouring solids. In rev-vdW-DF2's tests of this slab with Cl, CO and an adatom, a finer k-mesh than the energies' moved an energy of adsorption by up to 0.07 eV (5.8%), a wider cell (where the site was the same) by 0.02 eV (1.8%), and more held layers by 0.10 eV (8.0%), where the percentages are of those energies' mean size. The film is taken to be this form of the crystal, though it may grow in another, or be amorphous.", "method": "Plane-wave PAW DFT in our DFT code. rev-vdW-DF2 made the structures and vibrations, from starts that learned potentials proposed, and r²SCAN+rVV10, optB88-vdW and RPBE are single points on those structures. optB88-vdW is close kin to rev-vdW-DF2, so their agreement shows little. RPBE has no dispersion, so it binds large fragments too weakly, to the slab and to each other. A star marks what is adsorbed. Energies are electronic, with no zero-point energy unless they say so. PET-MAD ran with D3 dispersion. The slab is Al64Cu24, with its lowest 48 atoms held, in a cell of 1.46 nm² by 27.5 Å, with a dipole correction. Its k-mesh is 3×3 for structures and 3×3 for energies, which are extrapolated from a Gaussian smearing of 0.2 eV. Each energy had a search for lower electronic states. rev-vdW-DF2's also tested for a magnet, and the other methods have spin only where it found one. In a bond or a structure the slab's atoms are marked (s) and the layer's (l), and z is from the slab's highest atom under the layer alone. Atoms count as bonded within 1.22 times the sum of their covalent radii plus 0.1 Å, and hollows of different stacking aren't told apart. Wavenumbers are with the slab held still, so by the reduced mass the stretch of a bond to one of its atoms is too low, by up to about half where that atom is much the lighter. The layer is held still too, so the stretch of a heavy atom's bond to one of its light atoms can be several times too low. The layer serves as the surface. Its atoms stay near their places in the lowest arrangement found in which all touch the slab, and none of the slab's moves by over about 1.8 Å. Each energy is taken against that layer alone. Whatever the equation names is added to the whole layer. Whether such a layer would form, or last at a process's temperature, isn't tested here. Each reactant and product is at its lowest found, in a cell of its own with the whole layer.", "the_layer_alone_in_rev-vdW-DF2": {"copies_by_their_bonds": {"Cu to 2 Al": 9, "Cu to 4 Al and 1 Cu": 8, "Cu to 1 Al": 6, "Cu to 3 Al": 5, "Cu to 7 Al and 1 Cu": 2, "Cu to 6 Al and 1 Cu": 1, "Cu to 6 Al and 2 Cu": 1}, "contacts_of_bonding_length_between_copies": {"Cu–Cu": 73}, "it_rebuilds_the_face": "It moves atoms of the slab by up to about 1.6 Å."}, "search": "The learned potential PET-MAD began 18 scans and 40 guesses with the bonds half made, and refined the lowest. DFT tried 3 of its lowest paths, and a lower one may exist. Moves between sites are taken to be faster than the step.", "known_errors": ["Against 15 barriers of small molecules on Ru, Rh, Ir and NiAl, derived from measurements (three are those of functionals that match molecular beams, one of them RPBE), the mean absolute error was 0.41 eV (46% of the mean size) in rev-vdW-DF2, 0.50 (55%) in r²SCAN+rVV10, 0.35 (39%) in optB88-vdW and 0.16 (18%) in RPBE. On average rev-vdW-DF2 put the 7 from the gas 0.56 eV (77%) too low, the 5 splittings on the surface 0.29 eV (31%) too low and the 3 recombinations 0.28 eV (22%) too high. In rev-vdW-DF2, 29 differences between them of over 0.2 eV (0.87 on average) were 58% off, and 86% had the right sign. So rev-vdW-DF2 missed our pass mark (0.2 eV and 25%, with differences under 50% off and 85% right in sign). RPBE met it. Trends between faces are barely tested. No measured case had a halogen, a precursor or a large ligand, or was on Mo or a silicide.", "In all 26 whole reactions that were checked against tabulated enthalpies (of metal halides, carbonyls and RuO₄), all four methods put the way from the gaseous precursor to the film too far uphill, by a mean 1.6 to 1.9 eV a molecule (47% to 57% of the mean size). Their spread doesn't show this error, and how it's shared among the steps is unknown.", "That check is of clean faces. Among spectators only two values were checked, water's binding among O on Ru and CO's barrier to burning among O on Rh (with 0.44 of a layer, against the measured 0.5), and the mean absolute error was 0.18 eV (20% of the mean size) in rev-vdW-DF2, 0.33 (37%) in r²SCAN+rVV10, 0.18 (21%) in optB88-vdW and 0.27 (30%) in RPBE. These are too few for a pass.", "A lower arrangement may exist. A fragment that is no step's reactant has seldom had such a start.", "Of 161 random states and tops on covered faces, a search twice as long from another seed found one lower by over 0.1 eV for 29 (18%), by 1.12 eV at most, and only a higher one for 25. It found one for 1 of the 2 that had none.", "In 14 random cases with no spin in the narrower cells, VASP's r²SCAN+rVV10 gave the saddles' heights over their two ends within 0.008 eV of this program's on average (1.0% of their mean size), and 0.04 eV at worst."], "outcome": "The top is a saddle that was converged on DFT's forces, with a negative curvature along its mode. DFT relaxations from its two sides gave the structures before and after it. Those could stop at 0.05 eV/Å, so either may be a shelf and no true minimum.", "top_above_the_reactants_eV": {"covered": {"r²SCAN+rVV10": 0.57, "optB88-vdW": 0.86, "RPBE": 0.98}, "clean": {"rev-vdW-DF2": 0.34, "r²SCAN+rVV10": 0.31, "optB88-vdW": 0.4, "RPBE": 0.44}}, "top_above_the_free_molecule_eV": {"covered": {"r²SCAN+rVV10": -1.86, "optB88-vdW": -0.79, "RPBE": 0.48, "signs": "differ, but only by RPBE's"}, "clean": {"rev-vdW-DF2": -0.98, "r²SCAN+rVV10": -1.14, "optB88-vdW": -0.99, "RPBE": -0.13}}, "rise_of_the_top_from_the_clean_face_eV": {"r²SCAN+rVV10": -0.72, "optB88-vdW": 0.2, "RPBE": 0.61, "signs": "differ"}, "rates": {"about": "By transition-state theory, at kT/h over the highest in free energy of the top and the two sides, with no tunnelling, diffusion or count of equivalent paths. Where two fragments meet, a constant is per site, and is to be multiplied by both coverages. The adsorbate's atoms vibrate harmonically on a rigid slab, with imaginary modes and those under 50 cm⁻¹ raised to that, which understates the entropy of what is loosely bound. They leave out the layer's own vibrations and the entropy of its arrangements. The products apart have no energy here, so no rise to them is counted.", "°C": [200, 300, 400], "forward": {"rev-vdW-DF2_zero_point_change_to_the_top_eV": -0.02, "rev-vdW-DF2_prefactor_over_the_top_at_300_°C_per_s": "2.0e+13", "log10_rate_constant_per_s": {"rev-vdW-DF2": [5.6, 7.0, 7.9], "r²SCAN+rVV10": [7.4, 8.5, 9.2], "optB88-vdW": [4.3, 5.9, 7.0], "RPBE": [3.0, 4.9, 6.2], "range": [4.4, 3.6, 3.0], "range_without_RPBE": [3.1, 2.6, 2.2]}}, "from_the_gas": {"about": "Of an ideal gas that is trapped at every collision, and then either leaves or takes this step, on 15 sites a nm².", "collisions_per_site_and_s_at_10_Pa": [8400.0, 7600.0, 7000.0], "log10_chance_per_collision": {"rev-vdW-DF2": [0.0, 0.0, 0.0], "r²SCAN+rVV10": [0.0, 0.0, 0.0], "optB88-vdW": [0.0, 0.0, -0.1], "RPBE": [-10.6, -9.5, -8.8], "range": [10.6, 9.5, 8.8], "range_without_RPBE": [0.0, 0.0, 0.1]}}}, "in_rev-vdW-DF2": {"apart": {"Al(CH3)2Cl*": "Al to 4 Cu; C to 1 Cu (×2); Cl to 1 Cu", "CH3*": "C to 3 Cu"}, "along_the_path": {"before": {"eV_against_the_top_on_the_structures_mesh": -0.09, "parting_Al1–C2_Å": 2.09, "bonded": "Al to 4 Cu; C to 1 Cu; Cl to 1 Cu"}, "top": {"eV_against_the_top_on_the_structures_mesh": 0.0, "parting_Al1–C2_Å": 2.46, "bonded": "Al to 5 Cu; C to 1 Cu; Cl to 1 Cu"}, "after": {"eV_against_the_top_on_the_structures_mesh": -0.42, "parting_Al1–C2_Å": 3.5, "bonded": "Al to 5 Cu; C to 3 Cu; Cl to 2 Cu"}}, "at_the_top": {"bonds_to_the_slab_Å": {"Al1–Cu(l)": [2.42, 2.56, 2.72, 2.88, 2.88], "C2–Cu(l)": [2.06], "Cl10–Cu(l)": [2.34]}, "own_bonds_Å": {"Al1–C2": 2.46, "Al1–C6": 1.97, "Al1–Cl10": 2.38}, "bader_charge_e": 0.17, "bader_charges_e": {"Al1": 1.94, "C2": -0.42, "C6": -0.69, "Cl10": -0.7}, "work_function_eV": {"the_layer_alone": 4.59, "with_it": 4.67}, "wavenumbers_cm-1": "106i 44 72 83 102 115 123 142 184 188 223 279 380 565 607 622 661 665 1165 1175 1356 1387 1390 1405 2873 2927 2931 3000 3007 3018", "structure_Å": "Al1 0.00 0.00 3.32; C2 2.28 -0.61 4.01; H3 3.35 -0.33 3.96; H4 2.22 -1.58 4.53; H5 1.85 0.16 4.67; C6 -0.90 -0.73 4.91; H7 -1.91 -0.29 5.02; H8 -0.33 -0.50 5.82; H9 -1.01 -1.82 4.83; Cl10 0.22 2.30 3.88; Cu(l) 1.71 -1.24 2.14; Cu(l) -1.47 2.24 2.26; Cu(l) -0.60 -2.18 1.53; Cu(l) -2.18 -0.17 1.69; Cu(l) 0.13 0.14 0.77"}}, "doubts": ["Some of these results are doubtful; see the notes after them."], "notes_on_the_results": {"doubts": ["Al(CH3)2Cl* moves distant atoms of the slab or the layer by up to 1.17 Å, so its energy may include a change of the face itself.", "In rev-vdW-DF2 2 of 5 starts of Al(CH3)2Cl* didn't stay as they were. The lowest of those moved an atom of the surface by 1.8 Å, 0.01 eV above the given state.", "On PET-MAD 15 of 112 starts of Al(CH3)2Cl* broke up, so it may split as it lands. Its state is only the lowest that stayed whole.", "CH3* moves distant atoms of the slab or the layer by up to 1.1 Å, so its energy may include a change of the face itself.", "The top moves distant atoms of the slab or the layer by up to 0.92 Å, so its energy may include a change of the face itself.", "The layer itself may not last. In rev-vdW-DF2 a structure of it in which one of the slab's atoms left its site lay 0.98 eV lower, and was set aside."]}, "run_times": ["a search for a fragment's layers with the learned potential PET-MAD (123 atoms): 3,510 s on 16 vCPUs (AMD EPYC).", "anneals by molecular dynamics, and relaxations with a learned potential, and not DFT (120 atoms): 101 s on one shared H100.", "relaxations with a learned potential, and not DFT (120 atoms): 2 s on one shared H100.", "rev-vdW-DF2 relaxation of a slab in our DFT code, 4 runs (120 atoms): 137 to 275 s each on 32 vCPUs (AMD EPYC).", "rev-vdW-DF2 single point on a slab in our DFT code, with a search for lower electronic states, 6 runs (120 to 130 atoms): 61 to 708 s each on 16 vCPUs (AMD EPYC, Intel Xeon).", "a search for a fragment's poses with the learned potential PET-MAD (130 atoms): 1,983 s on 16 vCPUs (AMD EPYC).", "a search for a step's saddles with the learned potential PET-MAD (130 atoms): 1,868 s on 16 vCPUs (Intel Xeon).", "rev-vdW-DF2 search for a saddle and its ends in our DFT code, with the learned potential PET-MAD choosing the steps (130 atoms): 2,937 s on 32 vCPUs (Intel Xeon).", "r²SCAN+rVV10 single point on a slab in our DFT code, with a search for lower electronic states, 3 runs (120 to 130 atoms): 230 to 745 s each on 16 vCPUs (AMD EPYC, Intel Xeon).", "optB88-vdW single point on a slab in our DFT code, with a search for lower electronic states, 3 runs (120 to 130 atoms): 73 to 135 s each on 16 vCPUs (AMD EPYC, Intel Xeon).", "RPBE single point on a slab in our DFT code, with a search for lower electronic states, 3 runs (120 to 130 atoms): 72 to 171 s each on 16 vCPUs (AMD EPYC, Intel Xeon).", "rev-vdW-DF2 force constants of an adsorbate by finite differences in our DFT code, 2 runs (130 atoms): 1,207 to 1,596 s each on 16 vCPUs (AMD EPYC, Intel Xeon).", "rev-vdW-DF2 relaxation of a slab in our DFT code (120 atoms): 1,321 s on 16 vCPUs (Intel Xeon)."]}